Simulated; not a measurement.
{"formula": "InAsSe3", "space_group": "Cmc2_1", "property": "self-trapping of a carrier as a small polaron", "of": {"carrier": "electron"}, "method": {"name": "r²SCAN+rVV10 supercell at one k-point, searched from several distortions in PBEsol, with the carrier's self-interaction avoided by taking its energy from an orbital of the distorted, neutral cell and its forces from a run with a twentieth of it", "program": "VASP 6.6.1, with our DFT code for the permittivities", "known_error": "In 34 cases in oxides and halides, of which only three were free holes, it agreed with measurement on whether a carrier traps itself."}, "notes": ["A starting distortion around a single atom was calculated for In and As, and for no other element.", "Only a few of the crystal's bonds and sites were distorted, so a trap elsewhere isn't ruled out."], "caution": "The crystal's structure or ground state is in some doubt; see the notes after the results.", "structure": {"cell": {"a": 3.855, "b": 19.414, "c": 6.598}, "sites": [["In", "4a", 0, 0.162, 0], ["As", "4a", 0, 0.3522, 0.0001], ["Se", "4a", 0, 0.0791, 0.3424], ["Se", "4a", 0, 0.2502, 0.6535], ["Se", "4a", 0, 0.4164, 0.3236]], "relaxed_in": "r²SCAN+rVV10", "starting_structure": "a calculated one from the Alexandria database"}, "values": {"trapping_energy_eV": 0.0}, "ground_state": {"method": "r²SCAN+rVV10", "program": "our DFT code", "energy_above_hull_meV_per_atom": 4, "magnetic_order": "none"}, "notes_on_the_results": {"notes": ["The supercell has 50 atoms, and its images lie 10.1 Å apart. In that cell, at one mean-value k-point, away from Γ, VASP relaxed three starting distortions with PBEsol, in which none bound the electron, and then the likeliest of them with r²SCAN+rVV10. In r²SCAN+rVV10, at that k-point, the undistorted cell's lowest empty orbital is 48% on Se, 41% on As and 11% on In, counting only what lies within spheres about the atoms, which would miss much of it if it is s-like.", "No self-trapped electron was found. From the likeliest starting structure it spread too far to count as localised in both functionals, even when the forces that it exerts on the atoms were artificially increased. So the trapping energy is given as 0. A large polaron, wider than the cell, isn't ruled out.", "The remaining notes are on the crystal's structure and ground state.", "The crystal's relaxation moved far from the starting structure.", "At its size, the gap in r²SCAN+rVV10 is typically 20 to 40% too narrow, by our tests, and can be under half the real one."]}, "run_times": {"this_property": ["Our DFT code, r²SCAN single point, 2 runs (10 atoms): 11 s (36 k-points) and 25 s (144 k-points) on 4 vCPUs (AMD EPYC).", "Our DFT code, r²SCAN single point with band energies, 3 runs (10 atoms, 36 k-points): from 12 s (bands at 35 k-points) to 18 s (bands at 66 k-points) on 4 vCPUs (AMD EPYC), summing to 42 s.", "Our DFT code, r²SCAN DFPT Γ-point phonons, permittivity and Born charges with their ground state (10 atoms, 135 k-points, 600-point k-mesh for the density and further k-points of its own for the field's response): 2.2 min on 16 vCPUs (Intel Xeon)."]}}